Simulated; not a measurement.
{"formula": "BiCuNiSe3", "space_group": "P2_12_12_1", "property": "orbital make-up of the electronic states", "method": {"name": "r²SCAN, with Löwdin's projections of the states", "program": "our DFT code", "known_error": "In our tests on 61 crystals, our DFT code and VASP agreed within 0.05 eV on a centre and 1 point on a share nine times in ten, but another choice of orbitals often changes a share by 10 to 60% of itself, and typically moves a centre by 0.1 eV, or by 0.3 for an early metal's d and 0.7 for a metal's p."}, "notes": ["Our DFT code projects the states on free atoms' orbitals, made orthogonal by Löwdin's method, and our own script averages over energy, so counts and shares are approximate.", "A shell's centre is the mean energy of the middle 80% of its filled states, over all its element's atoms, and its marks are the means around their 10% and 90% points. Its count includes its share of the bonds, so a formally empty shell has one too.", "Energies are from the valence-band top, and states are counted down to −12 eV, or −17 for Bi 6s, Bi 6p and Se 4p. A shell may have gaps between its marks, so its centre is a mean and needn't be a level. Weight in a distant band can pull a mark far out, and the centre too.", "The shares of the highest filled and the lowest empty state are means over any states that are degenerate with them. Those within 0.3 eV can differ, since a flatter band nearby can outweigh that state.", "The rest of the states lies in shells that aren't named, such as most elements' outer s, or in no orbital, as between the atoms. Most metals' empty p shells aren't projected on, so their neighbours' counts and shares take in part of that weight.", "These states are calculated without spin–orbit coupling, which would split Bi 6p and Se 4p.", "The remaining notes are on the crystal's structure and ground state.", "r²SCAN puts Cu's and Ag's filled d levels too high, so such a compound's gap is typically 0.6 to 1.1 eV too narrow, and can close."], "caution": "The crystal's structure or ground state is in some doubt; see the notes after the results.", "values": {"filled_shells": {"Bi 6s": {"electrons_per_atom": 1.9, "centre_eV": -10.86, "lower_mark_eV": -14.1, "upper_mark_eV": -5.9}, "Bi 6p": {"electrons_per_atom": 2.5, "centre_eV": null, "lower_mark_eV": null, "upper_mark_eV": -1.2}, "Cu 3d": {"electrons_per_atom": 9.7, "centre_eV": -2.16, "lower_mark_eV": -3.7, "upper_mark_eV": -0.9}, "Ni 3d": {"electrons_per_atom": 8.8, "centre_eV": -1.75, "lower_mark_eV": -3.8, "upper_mark_eV": -0.8}, "Se 4p": {"electrons_per_atom": 4.6, "centre_eV": -3.5, "lower_mark_eV": -5.6, "upper_mark_eV": -0.8}}, "shares_within_0.3_eV_of_the_valence_band_top_percent": {"Se 4p": 48, "Cu 3d": 26, "Ni 3d": 18, "Bi 6p": 4, "Bi 6s": 1, "the rest": 4}, "shares_within_0.3_eV_of_the_conduction_band_bottom_percent": {"Se 4p": 35, "Ni 3d": 31, "Bi 6p": 17, "Cu 3d": 6, "the rest": 10}, "shares_of_the_highest_filled_state_percent": {"Se 4p": 50, "Cu 3d": 27, "Ni 3d": 18, "Bi 6p": 1, "the rest": 3}, "shares_of_the_lowest_empty_state_percent": {"Ni 3d": 34, "Se 4p": 25, "Bi 6p": 21, "Cu 3d": 4, "the rest": 16}}, "structure": {"cell": {"a": 5.065, "b": 7.912, "c": 13.041}, "sites": [["Bi", "4a", 0.0928, 0.1238, 0.1385], ["Cu", "4a", 0.0245, 0.1163, 0.4399], ["Ni", "4a", 0.0076, 0.6339, 0.7487], ["Se", "4a", 0.2237, 0.1314, 0.9081], ["Se", "4a", 0.2193, 0.3813, 0.7018], ["Se", "4a", 0.2282, 0.6336, 0.9063]], "relaxed_in": "r²SCAN", "starting_structure": "a calculated one from the Open Quantum Materials Database"}, "ground_state": {"method": "r²SCAN", "program": "our DFT code", "energy_above_hull_meV_per_atom": 27, "magnetic_order": "none"}, "notes_on_the_results": {"notes": ["Part of Bi 6p lies far down, among the s bands, which pull its lower mark down to −9.6 eV, and can pull its centre too, which comes out at −3.63 eV, so neither is given as a value.", "The remaining notes are on the crystal's structure and ground state.", "The ground state's band edges weren't searched for again with spin–orbit coupling, so its gap with that may be too wide."]}, "run_times": {"this_property": ["Our DFT code, r²SCAN single point with density of states (24 atoms, 72 k-points, 385-point k-mesh for the density of states): 3.2 min on 16 vCPUs (AMD EPYC)."]}}